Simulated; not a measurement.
{"formula": "Be2CoF6", "space_group": "C2/c", "property": "magnetic ground state among collinear orders", "method": {"name": "r²SCAN+U (U = 2.3 eV on Co)", "program": "dft", "known_error": "On oxides and halides with a U in our tests, it told rightly whether a magnet has a net moment or is an antiferromagnet in 158 of 184, missed measured ordered moments by 0.3 μB on average, and gave an order to 10 of 11 that really have none. Its competing phases and elements may have used any of our builds. Put on one zero, their energies agreed within 0.13 meV per atom in nine of ten, but about one magnetic run in fifty ended in another state."}, "notes": ["The moments are spins alone, and a site's is that within a sphere whose radius is about 0.4 of its atom's shortest bond.", "In our tests on five chlorides and bromides, the gap in r²SCAN with a U was up to 1.5 eV too narrow. We have tested no fluoride, whose gap may be several eV too narrow."], "caution": "Some of these results are doubtful; see the notes after them.", "structure": {"cell": {"a": 9.554, "b": 8.722, "c": 5.154, "beta": 109.78}, "sites": [["Be", "8f", 0.1966, 0.0809, 0.2337], ["Co", "4e", 0, 0.3884, 0.25], ["F", "8f", 0.1267, 0.4336, 0.6509], ["F", "8f", 0.1422, 0.0098, 0.4596], ["F", "8f", 0.1476, 0.2475, 0.189]], "relaxed_in": "r²SCAN+U (U = 2.3 eV on Co)", "starting_structure": "a calculated one from the Alexandria database"}, "values": {"magnetic_order": "antiferromagnetic", "kind_of_order_is_decided_in_this_method": false, "net_moment_μB_per_formula_unit": 0.0, "site_moments_μB": {"Co": [2.62, -2.62]}, "list_of_orders": [{"order": "spins opposed in all of the Co–Co pairs at 3.23 Å, none at 5.15 Å and none at 5.19 Å", "energy_meV_per_magnetic_atom": -0.4}, {"order": "spins opposed in none of the Co–Co pairs at 3.23 Å, none at 5.15 Å and all at 5.19 Å", "energy_meV_per_magnetic_atom": -0.3}, {"order": "spins opposed in half of the Co–Co pairs at 3.23 Å, all at 5.15 Å and half at 5.19 Å", "energy_meV_per_magnetic_atom": -0.3}, {"order": "spins opposed in all of the Co–Co pairs at 3.23 Å, none at 5.15 Å and half at 5.19 Å", "energy_meV_per_magnetic_atom": -0.3}, {"order": "the ground state's order (spins opposed in all of the Co–Co pairs at 3.23 Å, none at 5.15 Å and all at 5.19 Å)", "energy_meV_per_magnetic_atom": -0.2}, {"order": "parallel spins", "energy_meV_per_magnetic_atom": 0}]}, "ground_state": {"method": "r²SCAN+U", "program": "dft", "energy_above_hull_meV_per_atom": 26}, "notes_on_the_results": {"notes": ["By their coarse meshes of k-points, the list's energies can be several meV off.", "The lowest orders that were compared lie within 1 meV per magnetic atom of each other, so in this method the crystal would order only below about 10 K, if at all, unless other pairs of spins couple more strongly.", "The magnetic order is undecided, since the lowest states are too close to rank with confidence. One of them has a net moment of 3.0 μB per formula unit, and the values are for another. Spins are opposed in all of the Co–Co pairs at 3.23 Å. The spins form alternating (001) layers, 2.4 Å apart.", "This is the lowest state found from 11 collinear starts. The list's distances and energies, per Co, are from rougher runs with fewer k-points, on the structure relaxed from parallel spins. With the full k-points, and relaxed only where that promised a gain, this state lies 0.2 meV per Co below parallel spins. Relaxing this order promised next to no gain, so its structure is the one to which the parallel start relaxed. The order that is lowest in the list has no final run to set against this one, so the pattern of the opposed spins is in doubt. The gap depends on the order: in r²SCAN+U and on the same k-points, another state, with a net moment of 3.0 μB per formula unit, has a gap that is 0.06 eV narrower. The list leaves out further states, from −0.3 up.", "The electrons with a U may settle in several states, and this is the lowest that a search found in this cell."]}}